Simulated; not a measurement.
{"formula": "Li2NpSbTe4", "space_group": "P2/m", "property": "band gap", "method": {"name": "HSE06, without phonons or spin–orbit coupling", "program": "dft", "known_error": "We have no test on such magnets, and in our tests on four magnetic dioxides of actinides HSE06 missed the measured gap by 0.3 eV on average."}, "notes": ["Whether the gap is direct is judged in the zone of the magnetic cell, which is twice as large as the crystal's primitive cell and folds its bands.", "Spin–orbit coupling, which is left out, splits the 5f bands of neptunium, and may change this gap markedly.", "HSE06 with spin–orbit coupling isn't set up here for magnets.", "The remaining notes are on the crystal's structure and ground state.", "A partly filled 5f shell has several states in r²SCAN, and a calculation can end in one that is up to 0.1 eV per atom above the lowest, with another gap and another ranking of the magnetic orders.", "The ground state's moments on neptunium are the spins alone, without the orbital moments that spin–orbit coupling brings. The real moments on neptunium, and their order, may be quite different, or they may vanish.", "The ground state's two gaps alone don't show whether spin–orbit coupling has inverted the bands.", "r²SCAN+rVV10 can choose the wrong magnetic order, or give one to a crystal that really has none."], "values": {"band_gap_eV": 1.16, "gap_type": "indirect, but nearly direct", "least_direct_gap_eV": 1.18, "band_gap_with_spin_orbit_eV": null}, "structure": {"cell": {"a": 7.453, "b": 4.373, "c": 7.578, "beta": 109.87}, "sites": [["Li", "1a", 0, 0, 0], ["Li", "1f", 0, 0.5, 0.5], ["Np", "1e", 0.5, 0.5, 0], ["Sb", "1g", 0.5, 0, 0.5], ["Te", "2m", 0.2386, 0, 0.7402], ["Te", "2n", 0.2418, 0.5, 0.2539]], "relaxed_in": "r²SCAN+rVV10", "starting_structure": "a calculated one from the Alexandria database"}, "ground_state": {"method": "r²SCAN+rVV10", "program": "dft", "energy_above_hull_meV_per_atom": 40, "band_gap_eV": 0.63, "band_gap_with_spin_orbit_eV": 0.46, "magnetic_order": "antiferromagnetic"}, "run_times": {"this_property": ["HSE06 single point with band energies (16 atoms, 18 k-points, bands at 6 k-points, spin-polarised): 13 min on 16 vCPUs (AMD EPYC).", "PBEsol+U single point, 2 runs (16 atoms, 6 k-points, spin-polarised): 10 to 97 s each on 4 vCPUs (AMD EPYC).", "PBEsol+U search for the lowest filling of the orbitals (16 atoms, 6 k-points, spin-polarised, light settings): 71 s on 4 vCPUs (AMD EPYC).", "HSE06 single point with band energies, with its SCF unconverged, 2 runs (16 atoms, 18 k-points, bands at 6 k-points, spin-polarised): 85 s to 3.3 min each on 16 vCPUs (AMD EPYC).", "Together these used 4.8 vCPU-hours."]}}